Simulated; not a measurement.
{"formula": "SrMnFeAs2", "space_group": "I-4m2", "property": "band gap", "method": {"name": "HSE06, without phonons or spin–orbit coupling", "program": "dft", "known_error": "In our tests on 44 magnetic insulators of 3d metals, HSE06 missed the measured gap, mostly an edge of absorption, by 0.7 eV on average, and was usually too wide."}, "notes": ["Whether the gap is direct is judged in the zone of the magnetic cell, which is 4 times as large as the crystal's primitive cell and folds its bands.", "HSE06 can open a false gap in a magnetic chalcogenide, pnictide or intermetallic compound of V, Cr, Fe, Co or Ni that is really a metal, or make a real gap far too wide: in one of our tests three times the measured one.", "The remaining notes are on the crystal's structure and ground state.", "r²SCAN puts the magnetic metals Cr, Fe and Co too low in energy beside many of their compounds, so one that has been made can seem unstable, most of all where that element is among its competing phases.", "r²SCAN can give a metal moments that are too large, or that the real one lacks, and can choose the wrong order."], "caution": "The crystal's structure or ground state is in some doubt; see the notes after the results.", "values": {"band_gap_eV": 0.51, "gap_type": "indirect", "least_direct_gap_eV": 0.71}, "structure": {"cell": {"a": 3.996, "c": 13.025}, "sites": [["Sr", "2a", 0, 0, 0], ["Mn", "2c", 0, 0.5, 0.25], ["Fe", "2d", 0, 0.5, 0.75], ["As", "4e", 0, 0, 0.3637]], "relaxed_in": "r²SCAN", "starting_structure": "a calculated one from the Alexandria database"}, "ground_state": {"method": "r²SCAN", "program": "dft", "energy_above_hull_meV_per_atom": 39, "band_gap_eV": 0.0, "magnetic_order": "antiferromagnetic"}, "notes_on_the_results": {"notes": ["The structure was relaxed as a metal's, since r²SCAN leaves it no gap.", "The remaining notes are on the crystal's structure and ground state.", "In its magnetic order, a distortion strains the crystal by up to 1.5% and shifts atoms by up to 0.08 Å, which is averaged out in the structure that is given.", "The ground state's bands, in r²SCAN, touch or overlap only slightly, and that functional can close a real gap."]}, "run_times": {"this_property": ["HSE06 single point with band energies, 2 runs (20 atoms, 48 k-points, spin-polarised): 2.9 min (bands at 3 k-points) and 3.1 min (bands at 4 k-points) on 32 vCPUs (AMD EPYC).", "HSE06 single point (20 atoms, 48 k-points, spin-polarised): 9.5 min on 32 vCPUs (AMD EPYC).", "Together these used 8.2 vCPU-hours."]}}